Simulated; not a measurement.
{"formula": "Ba2ScTaS6", "space_group": "P2_1/c", "property": "effective masses", "method": {"name": "r²SCAN without spin–orbit coupling or phonons, as the bare bands' conductivity masses, averaged over each edge's carriers at 300 K", "program": "The DFT code and BoltzTraP2 26.3.1", "known_error": "In our tests against HSE06 with spin–orbit coupling, r²SCAN's mean masses were 8% off for the electrons of 12 semiconductors and 13% off for the holes of nine, which were mostly too light."}, "notes": ["A carrier's mass is the harmonic mean over directions.", "The distance to the next band is the least at one k-point, among the states within 0.1 eV of the edge.", "Spin–orbit coupling on its heavy atoms can change the masses markedly.", "Spin–orbit coupling splits a degenerate valence top, and can make the holes' density-of-states mass lighter.", "Coordinates of k are in the reciprocal axes of the conventional cell."], "caution": "Some of these results are doubtful; see the notes after them.", "structure": {"cell": {"a": 6.964, "b": 6.979, "c": 12.07, "beta": 125.14}, "sites": [["Ba", "4e", 0.2567, 0.0372, 0.7497], ["Sc", "2a", 0, 0, 0], ["Ta", "2d", 0.5, 0, 0.5], ["S", "4e", 0.2014, 0.0016, 0.2559], ["S", "4e", 0.2531, 0.712, 0.0289], ["S", "4e", 0.3163, 0.2224, 0.0278]], "relaxed_in": "r²SCAN", "starting_structure": "a calculated one from the Open Quantum Materials Database"}, "values": {"electron_mass_mₑ": 0.41, "electron_masses_by_direction_mₑ": {"at 3° from the normal to the ab plane": 0.3, "along b": 0.48, "at 3° from a": 0.5}, "electron_density_of_states_mass_mₑ": 1.3, "effective_density_of_conduction_states_at_300_K_per_cm3": 3.5e+19, "conduction_bottom_at": "Γ", "distance_to_the_next_conduction_band_eV": 0.0, "hole_mass_mₑ": 1.7, "hole_masses_by_direction_mₑ": {"at 4° from the normal to the ab plane": 1.4, "at 4° from a": 1.7, "along b": 2.1}, "hole_density_of_states_mass_mₑ": 4.5, "effective_density_of_valence_states_at_300_K_per_cm3": 2.4e+20, "valence_top_at": "zone-boundary point k = (0.5, 0.5, −0.5)", "distance_to_the_next_valence_band_eV": 0.0}, "ground_state": {"method": "r²SCAN", "program": "dft", "energy_above_hull_meV_per_atom": 19, "magnetic_order": "none"}, "notes_on_the_results": {"notes": ["Two bands meet at the valence top.", "HSE06 puts the valence top at Γ, so the holes' masses may differ from these.", "With spin–orbit coupling the valence top is at Γ, so the holes' masses may differ from these.", "The remaining notes are on the crystal's structure and ground state.", "At its size, the gap in r²SCAN is typically 20 to 40% too narrow, by our tests, and can be under half the real one."]}, "run_times": {"this_property": ["r²SCAN single point with band energies, 6 runs (20 atoms, 24 k-points): from 11 s (bands at 39 k-points) to 40 s (bands at 261 k-points) on 16 vCPUs (AMD EPYC), summing to 3.0 min.", "BoltzTraP2, band interpolation and Boltzmann transport (20 atoms, 12 bands, 794 irreducible k-points): 30 s on 4 vCPUs (Intel Xeon).", "Together these used 50 vCPU-minutes."]}}